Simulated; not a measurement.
{"formula": "LaNiO2", "space_group": "P4/mmm", "property": "cell", "units": {"volume": "Å³ per atom", "a": "Å", "c": "Å"}, "notes": ["A calculated cell leaves out zero-point and thermal expansion, unless its method names them.", "The starting structure is a calculated one from the Materials Project, with 4 atoms in the primitive cell.", "The ground states with a U are in r²SCAN+U (U = 2.4 eV on Ni) and PBE+U (U = 6.2 eV on Ni).", "Each ground state has the lowest of a few collinear magnetic orders, which needn't be the real crystal's.", "A method without structure_from relaxed the crystal itself. Its time sums all of its runs on this crystal, with any search of magnetic orders. A method with structure_from starts from that ground state, whose runs its time leaves out, and so does one with relaxed_again_from, which then relaxes the crystal by its own method. Runs on elements and free atoms, which many crystals share, are mostly left out too. Machines differ, so like runs' times can differ severalfold. K-points are counted before symmetry."], "notes_on_several_methods": [{"methods": ["LDA", "BLYP", "PBE", "PBEsol", "revPBE", "RPBE", "BEEF-vdW", "optB86b-vdW", "optB88-vdW", "PBE+D3", "revPBE+D3", "rVV10", "vdW-DF-cx", "vdW-DF2", "vdW-DF3-opt2", "LAK", "MS2", "revTPSS", "r²SCAN", "r²SCAN+D3", "r²SCAN+D4", "r²SCAN+rVV10"], "note": "The ground state's runs didn't search the filling of the open d or f shell, so a state of lower energy, perhaps with a gap, may have been missed."}], "calculated": {"the local density approximation": [{"method": "LDA", "program": "our DFT code", "values": {"volume": 12.29, "a": 3.843, "c": 3.329}, "magnetic_order": "antiferromagnetic, undecided", "vCPU_hours": 0.97, "longest_run": "Our DFT code, LDA relaxation (8 atoms, 10×10×10 k-mesh, spin-polarised, 5 steps): 76 s on 16 vCPUs (AMD EPYC)"}], "GGAs": [{"method": "BLYP", "program": "our DFT code", "values": {"volume": 13.89, "a": 4.021, "c": 3.436}, "magnetic_order": "antiferromagnetic", "vCPU_hours": 0.5, "longest_run": "Our DFT code, BLYP single point (8 atoms, 1,944 k-points, spin-polarised): 34 s on 4 vCPUs (Intel Xeon)"}, {"method": "PBE", "program": "our DFT code", "values": {"volume": 13.29, "a": 3.963, "c": 3.385}, "magnetic_order": "antiferromagnetic", "vCPU_hours": 0.44, "longest_run": "Our DFT code, PBE single point with band energies (8 atoms, 800 k-points, bands at 213 k-points, spin-polarised): 35 s on 16 vCPUs (Intel Xeon)"}, {"method": "PBEsol", "program": "our DFT code", "values": {"volume": 12.69, "a": 3.896, "c": 3.345}, "magnetic_order": "antiferromagnetic", "vCPU_hours": 0.44, "longest_run": "Our DFT code, PBEsol relaxation (4 atoms, 686 k-points, spin-polarised, 6 steps): 22 s on 4 vCPUs (Intel Xeon)"}, {"method": "revPBE", "program": "our DFT code", "values": {"volume": 13.56, "a": 3.99, "c": 3.406}, "magnetic_order": "antiferromagnetic", "vCPU_hours": 0.84, "longest_run": "Our DFT code, revPBE single point with band energies (8 atoms, 1,944 k-points, bands at 641 k-points, spin-polarised): 40 s on 16 vCPUs (Intel Xeon)"}, {"method": "RPBE", "program": "our DFT code", "values": {"volume": 13.67, "a": 4.003, "c": 3.413}, "magnetic_order": "antiferromagnetic", "vCPU_hours": 0.75, "longest_run": "Our DFT code, RPBE single point with band energies (8 atoms, 1,944 k-points, bands at 194 k-points, spin-polarised): 43 s on 16 vCPUs (Intel Xeon)"}, {"method": "PBEsol, at 300 K with vibrations, on the crystal relaxed again in that", "program": "Our DFT code; the learned potential PET-OMat; the learned potential PET-MAD", "relaxed_again_from": "r²SCAN+U", "calculation": "quasi-harmonic phonons", "magnetic_order_of_its_ground_state": "antiferromagnetic", "notes": ["Learned potentials only chose its wavevectors and screened its stability."], "values": {"volume": 12.87}, "details": {"volume": "and 12.69 without them"}, "vCPU_hours": 3.2, "longest_run": "Our DFT code, PBEsol single point (8 atoms, 1,408 k-points, spin-polarised): 1.9 min on 4 vCPUs (Intel Xeon)"}], "GGAs with dispersion forces": [{"method": "BEEF-vdW", "program": "VASP 6.6.1", "values": {"volume": 13.56, "a": 4.003, "c": 3.385}, "magnetic_order": "antiferromagnetic"}, {"method": "optB86b-vdW", "program": "VASP 6.6.1", "values": {"volume": 12.98, "a": 3.933, "c": 3.355}, "magnetic_order": "antiferromagnetic"}, {"method": "optB88-vdW", "program": "VASP 6.6.1", "values": {"volume": 13.19, "a": 3.956, "c": 3.371}, "magnetic_order": "antiferromagnetic"}, {"method": "PBE+D3", "program": "our DFT code", "values": {"volume": 12.96, "a": 3.934, "c": 3.35}, "magnetic_order": "antiferromagnetic", "vCPU_hours": 0.84, "longest_run": "Our DFT code, PBE+D3 relaxation (4 atoms, 4,056 k-points, spin-polarised, 5 steps): 31 s on 16 vCPUs (Intel Xeon)"}, {"method": "revPBE+D3", "program": "our DFT code", "values": {"volume": 12.94, "a": 3.941, "c": 3.334}, "magnetic_order": "antiferromagnetic", "vCPU_hours": 0.54, "longest_run": "Our DFT code, revPBE+D3 relaxation (4 atoms, 686 k-points, spin-polarised, 9 steps): 29 s on 4 vCPUs (Intel Xeon)"}, {"method": "rVV10", "program": "VASP 6.6.1", "values": {"volume": 13.56, "a": 3.994, "c": 3.4}, "magnetic_order": "antiferromagnetic"}, {"method": "vdW-DF-cx", "program": "VASP 6.6.1", "values": {"volume": 12.79, "a": 3.914, "c": 3.34}, "magnetic_order": "antiferromagnetic"}, {"method": "vdW-DF2", "program": "VASP 6.6.1", "values": {"volume": 14.29, "a": 4.072, "c": 3.447}, "magnetic_order": "antiferromagnetic"}, {"method": "vdW-DF3-opt2", "program": "VASP 6.6.1", "values": {"volume": 12.95, "a": 3.93, "c": 3.354}, "magnetic_order": "antiferromagnetic"}], "meta-GGAs": [{"method": "LAK", "program": "VASP 6.6.1", "values": {"volume": 13.72, "a": 4.016, "c": 3.403}, "magnetic_order": "antiferromagnetic"}, {"method": "MS2", "program": "VASP 6.6.1", "notes": ["In our tests on magnetic metals, MS2's runs in VASP on one structure settled in states up to 0.17 eV per atom apart."], "values": {"volume": 12.94, "a": 3.941, "c": 3.333}, "magnetic_order": "antiferromagnetic"}, {"method": "revTPSS", "program": "VASP 6.6.1", "values": {"volume": 12.98, "a": 3.939, "c": 3.348}, "magnetic_order": "antiferromagnetic"}, {"method": "r²SCAN", "program": "our DFT code", "values": {"volume": 13.14, "a": 3.955, "c": 3.359}, "magnetic_order": "antiferromagnetic", "vCPU_hours": 0.55, "H100_GPU_hours": 0.00098, "longest_run": "Our DFT code, r²SCAN single point (8 atoms, 882 k-points, spin-polarised): 38 s on 4 vCPUs (Intel Xeon)"}, {"method": "r²SCAN", "program": "VASP 6.6.1", "values": {"volume": 13.13, "a": 3.957, "c": 3.356}, "magnetic_order": "antiferromagnetic"}, {"method": "r²SCAN+D3", "program": "our DFT code", "values": {"volume": 12.99, "a": 3.943, "c": 3.342}, "magnetic_order": "antiferromagnetic", "vCPU_hours": 0.45, "longest_run": "Our DFT code, r²SCAN+D3 relaxation (4 atoms, 686 k-points, spin-polarised, 6 steps): 24 s on 4 vCPUs (Intel Xeon)"}, {"method": "r²SCAN+D4", "program": "our DFT code", "values": {"volume": 13.03, "a": 3.947, "c": 3.346}, "magnetic_order": "antiferromagnetic", "vCPU_hours": 0.44, "longest_run": "Our DFT code, r²SCAN+D4 single point with band energies (8 atoms, 882 k-points, bands at 24 k-points, spin-polarised): 23 s on 4 vCPUs (Intel Xeon)"}, {"method": "r²SCAN+rVV10", "program": "our DFT code", "values": {"volume": 13.0, "a": 3.944, "c": 3.343}, "magnetic_order": "antiferromagnetic", "vCPU_hours": 0.61, "longest_run": "Our DFT code, r²SCAN+rVV10 single point with band energies (8 atoms, 882 k-points, bands at 635 k-points, spin-polarised): 40 s on 16 vCPUs (Intel Xeon)"}], "functionals with a Hubbard U": [{"method": "PBE+U", "program": "our DFT code", "values": {"volume": 13.66, "a": 4.056, "c": 3.32}, "magnetic_order": "antiferromagnetic", "vCPU_hours": 0.65, "longest_run": "Our DFT code, PBE+U single point with band energies (8 atoms, 2,000 k-points, bands at 107 k-points, spin-polarised): 35 s on 16 vCPUs (AMD EPYC)"}, {"method": "r²SCAN+U", "program": "our DFT code", "values": {"volume": 13.25, "a": 3.984, "c": 3.339}, "magnetic_order": "antiferromagnetic", "vCPU_hours": 0.42, "longest_run": "Our DFT code, r²SCAN+U relaxation (8 atoms, 882 k-points, spin-polarised, 5 steps): 56 s on 4 vCPUs (Intel Xeon Platinum 8175M)"}, {"method": "r²SCAN+U, at 300 K with vibrations", "program": "Our DFT code; the learned potential PET-OMat; the learned potential PET-MAD", "structure_from": "r²SCAN+U", "calculation": "quasi-harmonic phonons", "magnetic_order_of_its_ground_state": "antiferromagnetic", "notes": ["Learned potentials only chose its wavevectors and screened its stability."], "values": {"volume": 13.45}, "details": {"volume": "and 13.25 without them"}, "vCPU_hours": 2.8, "longest_run": "Our DFT code, r²SCAN+U single point (16 atoms, 150 k-points, spin-polarised): 1.7 min on 16 vCPUs (Intel Xeon)"}], "hybrid functionals": [{"method": "B3LYP", "program": "our DFT code", "values": {"volume": 13.64, "a": 4.018, "c": 3.378}, "magnetic_order": "antiferromagnetic, undecided", "vCPU_hours": 14, "H100_GPU_hours": 0.00098, "longest_run": "Our DFT code, B3LYP relaxation (4 atoms, 432 k-points, spin-polarised, 6 steps): 18 min on 16 vCPUs (Intel Xeon)"}, {"method": "HSE06", "program": "our DFT code", "values": {"volume": 13.12, "a": 3.97, "c": 3.33}, "magnetic_order": "antiferromagnetic, undecided", "vCPU_hours": 9.3, "H100_GPU_hours": 0.00098, "longest_run": "Our DFT code, HSE06 single point (8 atoms, 216 k-points, spin-polarised): 11 min on 16 vCPUs (AMD EPYC)"}, {"method": "HSE06+D3", "program": "our DFT code", "values": {"volume": 12.7, "a": 3.936, "c": 3.279}, "magnetic_order": "antiferromagnetic, undecided", "vCPU_hours": 7.8, "longest_run": "Our DFT code, HSE06+D3 relaxation (8 atoms, 216 k-points, spin-polarised, 7 steps): 8.3 min on 16 vCPUs (AMD EPYC)"}, {"method": "HSEsol", "program": "our DFT code", "values": {"volume": 12.75, "a": 3.93, "c": 3.3}, "magnetic_order": "antiferromagnetic, undecided", "vCPU_hours": 8.5, "H100_GPU_hours": 0.00098, "longest_run": "Our DFT code, HSEsol relaxation (8 atoms, 216 k-points, spin-polarised, 7 steps): 13 min on 16 vCPUs (Intel Xeon)"}, {"method": "PBE0", "program": "our DFT code", "values": {"volume": 13.14, "a": 3.974, "c": 3.33}, "magnetic_order": "antiferromagnetic, undecided", "vCPU_hours": 7.1, "H100_GPU_hours": 0.00098, "longest_run": "Our DFT code, PBE0 relaxation (4 atoms, 432 k-points, spin-polarised, 6 steps): 8.4 min on 16 vCPUs (Intel Xeon)"}, {"method": "r²SCAN0", "program": "our DFT code", "values": {"volume": 13.11, "a": 3.961, "c": 3.344}, "magnetic_order": "antiferromagnetic", "vCPU_hours": 14, "H100_GPU_hours": 0.00098, "longest_run": "Our DFT code, r²SCAN0 relaxation (8 atoms, 216 k-points, spin-polarised, 5 steps): 14 min on 16 vCPUs (Intel Xeon)"}, {"method": "r²SCANh", "program": "our DFT code", "values": {"volume": 13.12, "a": 3.96, "c": 3.345}, "magnetic_order": "ferrimagnetic", "vCPU_hours": 12, "H100_GPU_hours": 0.00098, "longest_run": "Our DFT code, r²SCANh relaxation (8 atoms, 216 k-points, spin-polarised, 6 steps): 14 min on 16 vCPUs (Intel Xeon)", "notes_on_the_results": {"notes": ["Its ground state is ferrimagnetic by opposed spins, unequal in size or number, on sites that are all alike in the starting structure."]}}]}, "without_a_value": [{"methods": ["OFR2 in VASP"], "why": "Our set-up doesn't run it."}, {"methods": ["SCAN in VASP"], "why": "Our set-up doesn't run it."}, {"methods": ["AM05 in VASP", "rev-vdW-DF2 in VASP"], "why": "It gave no result. The electrons settled in another state when the bands were calculated."}, {"methods": ["AFQMC on the volume"], "why": "Our set-up doesn't run it: AFQMC isn't set up for La, for want of an atomic dataset with which its Hartree–Fock and RPA parts are known to be sound."}]}